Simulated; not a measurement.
{"formula": "Li2CO3", "space_group": "C2/c", "property": "the electronic and static permittivities, Born charges and optical vibrations at Γ", "method": {"name": "the dielectric response, starting from the crystal as relaxed in r²SCANh", "program": "our DFT code", "run_in": "r²SCANh", "as_run": ["Our DFT code calculated the response to a field and the vibrations at Γ by perturbation theory in r²SCANh, for the relaxed crystal. The force constants come from a coarser k-mesh than usual, and are corrected by the change that r²SCAN shows between the two."], "by_quantity": ["birefringence: r²SCANh, of the electrons alone, at long wavelengths; in size", "refractive index: r²SCANh, of the electrons alone, at long wavelengths"], "in_general": "Perturbation theory gives the electronic permittivity and, except in most magnets, the Born charges. Where it can't take the ground state's functional, another stands in. Harmonic vibrations give the ions' part. Against measurements, r²SCAN's electronic permittivity was typically 5% off (HSE06's 2%), at worst 31% high or 66% low, and the top frequency 3%. Across 120 crystals, r²SCAN's static permittivity was typically 4% off below 20, and 21% above. Our DFT code gives the electrons' response and force constants. A repeat uses VASP. Our own scripts take slopes where runs give only forces or Berry phases, impose symmetry and sum rules, find the modes, and apply Gonze and Lee's formulas."}, "notes": ["Our DFT code calculated the response to a field and the vibrations at Γ by perturbation theory in r²SCANh, for the relaxed crystal. The force constants come from a coarser k-mesh than usual, and are corrected by the change that r²SCAN shows between the two."], "structure": {"cell": {"a": 8.291, "b": 4.959, "c": 6.122, "beta": 114.13}, "sites": [["Li", "8f", 0.1971, 0.0523, 0.3369], ["C", "4e", 0, 0.5659, 0.25], ["O", "4e", 0, 0.8216, 0.25], ["O", "8f", 0.1466, 0.4355, 0.3135]], "relaxed_in": "r²SCANh", "starting_structure": "a measured one from the Crystallography Open Database"}, "values": {"electronic_permittivity": 2.3, "static_permittivity": 5.2, "refractive_index": 1.516, "birefringence": 0.135, "lowest_optical_vibration_at_Γ_in_cm⁻¹": 98, "highest_vibration_at_Γ_without_the_longitudinal_shift_in_cm⁻¹": 1515, "highest_vibration_at_Γ_with_the_longitudinal_shift_in_cm⁻¹": 1653}, "notes_on_the_results": {"notes": ["Electronic permittivity ε∞, with the ions held: 2.43 along b, and from 2.03 to 2.43 in the plane of a and c, with a mean of 2.30. Well below the gap and above the vibrations, the mean gives a refractive index of 1.516, and the birefringence is 0.135.", "Born charges in e, as means over directions: Li +1.06, C +2.10 (principal values +0.50, +2.87 and +2.92), O1 −1.38 (principal values −2.28, −1.15 and −0.71), O2 −1.42 (principal values −2.33, −1.05 and −0.87).", "Static permittivity, with the ions free and the cell held: 4.76 along b, and from 4.86 to 5.93 in the plane of a and c, with a mean of 5.19. Of the 2.89 that the ions add to the mean, 0.65 comes from the vibration at 360 cm⁻¹ (kinetic energy 68% Li and 29% O), 0.56 from that at 139 cm⁻¹ (87% O and 12% Li) and 0.38 from that at 511 cm⁻¹ (83% Li and 15% O). The polar vibrations' mean frequency, weighted by what each adds and taken over inverse squares, is 265 cm⁻¹.", "Optical vibrations at Γ, without the longitudinal shift, run from 98 to 1515 cm⁻¹, and number 33. The lowest one's kinetic energy is 80% O and 12% C, and the highest one's 73% C and 27% O. With the field that a long polar wave brings, the highest frequency in any direction is 1653 cm⁻¹."]}, "run_times": {"this_calculation": ["Our DFT code, r²SCANh DFPT Γ-point phonons with their ground state (12 atoms, 60 k-points): 6.9 min on 16 vCPUs (AMD EPYC).", "Our DFT code, r²SCAN DFPT Γ-point phonons with their ground state, 2 runs (12 atoms): 74 s (60 k-points) and 2.3 min (72 k-points) on 16 vCPUs.", "Our DFT code, r²SCANh single point (12 atoms, 24 k-points): 9 s on 16 vCPUs (AMD EPYC).", "Our DFT code, r²SCANh DFPT permittivity and Born charges with their ground state (12 atoms, 24 k-points): 57 s on 16 vCPUs (Intel Xeon).", "Together these used 3.1 vCPU-hours."]}}